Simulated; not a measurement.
{"formula": "RuGa2", "space_group": "Fddd", "property": "relaxed structure and ground state", "method": {"name": "r²SCAN+D4", "program": "dft", "in_general": "The crystal is relaxed with density functional theory in a plane-wave PAW code, using r²SCAN+D4, with spin. That is r²SCAN, a meta-GGA functional, with the D4 correction for dispersion forces. DFT starts from a learned potential's guess (PET-MAD or PET-OMat) where that lies near the starting structure, and from the starting structure too where the guess goes far. A few collinear magnetic orders are tried wherever a moment survives, and the relaxation keeps the starting symmetry unless such an order lowers it. All this is at 0 K, for perfectly ordered crystals, without zero-point energy, spin–orbit coupling or a Hubbard U. D4 adds an attraction between pairs of atoms, whose strength goes by their elements, their numbers of neighbours and their estimated charges, and a term for triples. For many elements the pairs' strength can change abruptly with the number of neighbours, which put steps of up to 40 meV per atom in the energies of their measured crystals as we scaled the cells. Such steps turned up with Be, Na, Mg, K, Ca, Cr, Mn, Fe, Co, Ni, Rb, Sr, Tc, Ru, Pd, In, Sn, Cs, Ba, Eu, Re, Os, Tl and Pb, though seldom with some of them. Smaller ones, of up to about 7 meV per atom, also turned up with some of the other elements, most often Mo and W."}, "notes": ["The dispersion term of r²SCAN+D4 can change abruptly with an atom's number of neighbours. As we scaled measured crystals' cells, this put steps of up to 19 meV per atom in the energies of some with Ru. We didn't check this crystal or its elements' references for such a step. One could make its cell and energy wrong."], "values": {"volume_Å3_per_atom": 13.85, "density_g_per_cm3": 9.61, "formation_energy_eV_per_atom": -0.467, "band_gap_eV": 0.27, "least_direct_gap_eV": 1.15, "magnetic_order": "none"}, "structure": {"origin_choice": 2, "cell": {"a": 4.709, "b": 8.149, "c": 8.663}, "sites": [["Ru", "8a", 0.125, 0.125, 0.125], ["Ga", "16f", 0.125, 0.4558, 0.125]], "relaxed_in": "r²SCAN+D4", "starting_structure": "a calculated one from the Materials Project", "before_relaxation": {"space_group": "Fddd", "origin_choice": 2, "cell": {"a": 4.727, "b": 8.189, "c": 8.69}, "sites": [["Ru", "8a", 0.125, 0.125, 0.125], ["Ga", "16f", 0.125, 0.4559, 0.125]]}}, "notes_on_the_results": {"notes": ["Relaxed RuGa₂: space group Fddd, 6 atoms in the primitive cell, 13.85 Å³ per atom, 9.61 g/cm³", "Neighbours: Ru has 10 Ga (4 at 2.55, 2 at 2.70 and 4 at 2.73 Å) and 4 Ru at 3.20 Å. Ga has 5 Ru (2 at 2.55, 1 at 2.70 and 2 at 2.73 Å) and 5 Ga (2 at 2.57, 2 at 2.70 and 1 at 2.76 Å).", "Formation energy: −0.467 eV per atom, from hcp Ru (space group P6_3/mmc) and α-Ga (space group Cmce).", "Magnetism: no moments survive from a start with parallel spins.", "Band gap (r²SCAN+D4): 0.27 eV, indirect, from Γ to a point near k = (0.67, 0, 0). The least direct gap is 1.15 eV, at a point near k = (0, 0, 0.56). Here k is in the reciprocal axes of the conventional cell."]}, "run_times": {"this_calculation": ["r²SCAN+D4 single point, 4 runs (6 atoms): from 3 s (135 k-points, light settings) to 6 s (5×5×5 k-mesh, spin-polarised) on 4 vCPUs (AMD EPYC), summing to 18 s.", "r²SCAN+D4 relaxation (6 atoms, 6×6×6 k-mesh, 6 steps): 8 s on 4 vCPUs (AMD EPYC).", "r²SCAN+D4 single point with band energies, 3 runs (6 atoms, 256 k-points): from 4 s (bands at 15 k-points) to 9 s (bands at 259 k-points) on 4 vCPUs (AMD EPYC), summing to 18 s.", "Together these used 2.9 vCPU-minutes."]}}